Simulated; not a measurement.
{"formula": "BaLaAgTe3", "space_group": "P2_1/m", "property": "relaxed structure and formation energy", "method": {"name": "r²SCAN+rVV10", "program": "dft"}, "notes": ["The values with spin–orbit coupling rest on a further run, with no atom moved. All the others leave it out.", "The hull is built from a list of measured and predicted phases of these elements, in the same method. Most of those were relaxed by a learned potential and then loosely by DFT, which in a few left the potential's cell as it was.", "In our tests the cohesive energies of 22 transition metals missed by 0.4 eV per atom on average, and a compound carries its elements' errors in proportion.", "A label such as Te1 counts that element's sites, in the structure's order.", "r²SCAN+rVV10 puts Cu's and Ag's filled d levels too high, so such a compound's gap is typically 0.6 to 1.1 eV too narrow, and can close.", "With spin–orbit coupling a gap in r²SCAN+rVV10 is usually too narrow, so it needn't be nearer the real one than the gap without."], "caution": "Some of these results are doubtful; see the notes after them.", "structure": {"cell": {"a": 9.491, "b": 4.591, "c": 10.1, "beta": 103.83}, "sites": [["Ag", "2e", 0.0801, 0.25, 0.0812], ["Ba", "2e", 0.1893, 0.25, 0.7419], ["La", "2e", 0.6763, 0.25, 0.6649], ["Te", "2e", 0.0978, 0.25, 0.3683], ["Te", "2e", 0.5616, 0.25, 0.3337], ["Te", "2e", 0.766, 0.25, 0.9876]], "relaxed_in": "r²SCAN+rVV10", "before_relaxation": {"source": "a calculated one from the Open Quantum Materials Database", "space_group": "P2_1/m", "cell": {"a": 9.01, "b": 4.624, "c": 10.757, "beta": 105.09}, "sites": [["Ag", "2e", 0.0813, 0.25, 0.0905], ["Ba", "2e", 0.2293, 0.25, 0.7826], ["La", "2e", 0.6928, 0.25, 0.6584], ["Te", "2e", 0.0645, 0.25, 0.3528], ["Te", "2e", 0.5612, 0.25, 0.3476], ["Te", "2e", 0.7453, 0.25, 0.9636]]}}, "values": {"formation_energy_eV_per_atom": -1.537, "energy_above_hull_meV_per_atom": 24, "cohesive_energy_eV_per_atom": 4.39, "band_gap_eV": 1.03, "gap_is_direct": false, "least_direct_gap_eV": 1.06, "density_g_per_cm3": 5.96, "volume_Å3_per_atom": 35.61, "magnetic_order": "none", "formation_energy_with_spin_orbit_eV_per_atom": -1.531, "band_gap_with_spin_orbit_eV": 0.91, "least_direct_gap_with_spin_orbit_eV": 0.95, "dimensions_of_bonding": 3, "is_polar": false, "nearest_neighbours_Å": {"Ag–Te": 2.86, "La–Te": 3.17, "Ba–Te": 3.51}, "neighbours": {"Ag": "4 Te (1 at 2.86, 2 at 2.89 and 1 at 2.90 Å) and 2 Ag at 3.01 Å [AgTe₄ tetrahedron, angles 98 to 117°]", "Ba": "7 Te at 3.51 to 3.66 Å", "La": "6 Te at 3.17 to 3.26 Å [LaTe₆ octahedron, angles 87 to 95°]", "Te1": "1 Ag at 2.86 Å, 2 La at 3.21 Å and 3 Ba (2 at 3.53 and 1 at 3.66 Å)", "Te2": "3 La (2 at 3.22 and 1 at 3.26 Å) and 2 Ba at 3.51 Å", "Te3": "3 Ag (2 at 2.89 and 1 at 2.90 Å), 1 La at 3.17 Å and 2 Ba at 3.52 Å"}, "shortest_distances_of_other_pairs_Å": {"Ag–La": 3.79, "Ag–Ba": 3.81}, "lowest_mixture_of_other_formulas": [{"formula": "La6Te11", "space_group": "C222", "share_of_atoms": 0.472, "formation_energy_eV_per_atom": -1.717, "structure_is_from": "our own calculations"}, {"formula": "BaTe", "space_group": "Fm-3m", "share_of_atoms": 0.278, "formation_energy_eV_per_atom": -2.114, "structure_is_from": "the Materials Project"}, {"formula": "BaAg2Te2", "space_group": "Pnma", "share_of_atoms": 0.139, "formation_energy_eV_per_atom": -0.917, "structure_is_from": "the Materials Project"}, {"formula": "Ag", "share_of_atoms": 0.111}], "energy_above_that_mixture_meV_per_atom": -11}, "notes_on_the_results": {"notes": ["DFT reaches this structure both by itself and after a learned potential has taken the relaxation's first steps. No distortion of lower symmetry was looked for, except any that an order of spins or orbitals brings, so the crystal may be unstable against one.", "The crystal's relaxation moved far from the starting structure.", "Through its 4 Te, Ag shares edges with 2 Ag, 3 Ba and 2 La, and corners with 2 Ag (Ag–Te–Ag 105°), 3 Ba and 1 La. Through its 7 Te, Ba shares faces with 2 Ba, edges with 3 Ag, 2 Ba and 4 La, and corners with 3 Ag and 6 La. Through its 6 Te, La shares edges with 2 Ag, 4 Ba and 4 La, and corners with 1 Ag and 6 Ba.", "The formation energy is relative to fcc Ag, bcc Ba, double hcp La and trigonal Te.", "The crystal lies 24 meV per atom above another structure of this formula, one built by analogy with a form of BaYAgTe₃, in space group Cmcm. That structure has a formation energy of −1.561 eV per atom and 34.2 Å³ per atom, and is listed with 12 atoms in its primitive cell. On its own mesh of k-points, that structure's gap is 1.3 eV in r²SCAN+rVV10.", "No moments survive from a start with parallel spins.", "The band gap is indirect, from Γ to the zone-boundary point k = (0, 0, 0.5). The least direct gap lies at Γ. Here k is in the reciprocal axes of the conventional cell."], "on_the_method": {"known_error": "On compounds with a large volume per atom in our tests, it missed measured formation enthalpies by 0.06 eV per atom and volumes by 1.7% on average. Its competing phases and elements may have used any of our builds. Put on one zero, their energies agreed within 0.13 meV per atom in nine of ten, but about one magnetic run in fifty ended in another state."}}, "run_times": {"relaxation_and_ground_state": ["The learned potential PET-MAD, first guess at the structure, which DFT may not use (12 atoms): 20 s on 4 vCPUs (AMD EPYC).", "r²SCAN+rVV10 single point, 3 runs (12 atoms): from 9 s (16 k-points) to 23 s (24 k-points, spin-polarised) on 4 vCPUs (AMD EPYC), summing to 54 s.", "r²SCAN+rVV10 relaxation, 4 runs (12 atoms): from 8 s (16 k-points, 2 steps) to 15 s (24 k-points, 7 steps) on 16 vCPUs (AMD EPYC), summing to 48 s.", "r²SCAN+rVV10 single point with band energies (12 atoms, 30 k-points, bands at 78 k-points): 16 s on 16 vCPUs (AMD EPYC).", "r²SCAN+rVV10 single point with band energies (12 atoms, 30 k-points, bands at 12 k-points): 19 s on 4 vCPUs (AMD EPYC).", "r²SCAN+rVV10+SOC single point with band energies, 2 runs (12 atoms, 16 k-points): 16 s (bands at 11 k-points) and 17 s (with a search for the band edges over many further k-points) on 16 vCPUs (AMD EPYC).", "Together these used 32 vCPU-minutes."]}}